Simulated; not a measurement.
{"material": "Pt₂Ga₃ on 4H-SiC(000-1)", "family": "contacts to silicon carbide", "design": {"semiconductor": "4H-SiC", "face": "(000-1)", "contact": "Pt2Ga3"}, "name": "Pt₂Ga₃ on 4H-SiC(000-1)", "semiconductor": "4H-SiC", "semiconductor_face": "(000-1)", "contact": "Pt2Ga3", "contact_structure": "relaxed from COD 7221119", "contact_space_group": "P-3m1", "spin": "none, so any magnetic order is left out", "terminating_element": null, "segregated_element": null, "method": "Periodic cells of alternating semiconductor and contact, each with two interfaces and its own orientation of the contact, which takes the strain. The learned potential PET-MAD chose each cell's endings and arrangement. Our DFT code then relaxed all but the semiconductor's middle in r²SCAN (PAW, 480 eV). A barrier joins r²SCAN's Fermi level to the bulk's HSE06 band edges through the electrostatic potential in that middle, with spin–orbit coupling in the valence edge. It is the named face's, and the interface energy is the mean of that face's and the opposite one's. The interface energy is against the bulk semiconductor and the strained contact, whose strain energy is the learned potential's, at the chemical potentials given, which are in the middle of any range that is left free, and against the pure element for any added atoms. That with no reservoir has each cell at the potentials that favour it least, of those that the two crystals allow. A relaxation has settled once its forces are under 0.12 eV/Å and the next step promises under 0.03 eV, or once they are under 0.35 eV/Å and two steps have gained under 0.03 eV.", "check_against_measurements": {"summary": "This method failed its comparison with measurements on such contacts. Against 8 published barriers of cleanly laid or reacted contacts on bare 6H-SiC, it was 0.39 eV off (root mean square), and 0.18 eV too high on average. Seven more, on oxygen-covered 3C-SiC, were 0.71 eV too low. Over all 15, the difference between two contacts was 0.51 eV off, which is worse than the 0.41 eV of predicting none, and had the right sign in only 12 of 23 pairs that differ by 0.2 eV or more. Most compounds, and interface energies, are unchecked. The calculated gaps are 0.11 to 0.14 eV under the measured ones in Hara's thesis (Kyoto University). So these values are this method's, and aren't known to be a real contact's.", "properties": {}}, "notes": ["on this polar face the barrier is rough, as the potential's slope in the semiconductor's middle is followed in a straight line to the face", "every interface is clean and at 0 K; the search lets the outer 3 to 4 Å of each crystal mix, which for a reactive metal can take up most or all of the contact, as that may be only 11 Å thick", "the search is short and can miss the lowest arrangement, and the barriers have no image lowering or band bending", "the k-mesh is shifted to leave out the zone's centre, so states at a band's very edge aren't sampled; a negative barrier means that the Fermi level lies in the band, and its size is rough", "VASP supplied the band edges' small steps from the k-mesh to the true extrema, and the spin–orbit shift", "the search could add or remove outer atoms, so the element that meets the contact needn't be the one that usually ends this face"], "electron_barrier_eV": 1.29, "hole_barrier_eV": 1.84, "hse06_band_gap_eV": 3.14, "interface_energy_J_per_m2": 1.44, "interface_energy_with_no_reservoir_J_per_m2": 2.38, "values_are": "means over the cells", "cells_without_a_result": 0, "barrier_standard_error_eV": 0.19, "barrier_standard_error_is": "from the 0.27 eV by which such a contact's cells usually scatter", "chemical_potentials_against_the_elements_eV": {"Si": -0.36, "C": -0.36, "Pt": -0.8, "Ga": -0.54}, "cells": [{"contact_face": "(0001)", "contact_strains_percent": [-4.2, -4.2], "area_angstrom2": 57.4, "formula": "C62Ga28Pt25Si70", "electron_barrier_eV": 1.15, "hole_barrier_eV": 1.99, "interface_energy_J_per_m2": 1.24, "rough_electron_barrier_at_the_opposite_face_eV": 1.71, "k_mesh": [4, 4, 1], "largest_force_eV_per_angstrom": 0.067, "relaxation_settled": true, "thickest_mixed_layer_angstrom": 0.0, "contact_atoms": 53, "contact_atoms_over_3.6_angstrom_from_the_semiconductors": 36, "structure_from_the_learned_potential": {"lattice_angstrom": [[6.152, 5.327, 0.0], [-7.689, 2.664, 0.0], [0.386, 0.277, 39.758]], "species": ["Ga", "Ga", "Ga", "Ga", "Pt", "Pt", "Pt", "Pt", "Ga", "Ga", "Ga", "Ga", "Pt", "Pt", "Pt", "Pt", "Si", "Si", "Si", "Si", "Si", "Si", "Si", "C", "C", "C", "C", "C", "C", "Si", "Si", "Si", "Si", "Si", "Si", "Si", "C", "C", "C", "C", "C", "C", "C", "Si", "Si", "Si", "Si", "Si", "Si", "Si", "C", "C", "C", "C", "C", "C", "C", "Si", "Si", "Si", "Si", "Si", "Si", "Si", "C", "C", "C", "C", "C", "C", "C", "Si", "Si", "Si", "Si", "Si", "Si", "Si", "C", "C", "C", "C", "C", "C", "C", "Si", "Si", "Si", "Si", "Si", "Si", "Si", "C", "C", "C", "C", "C", "C", "C", "Si", "Si", "Si", "Si", "Si", "Si", "Si", "C", "C", "C", "C", "C", "C", "C", "Si", "Si", "Si", "Si", "Si", "Si", "Si", "C", "C", "C", "C", "C", "C", "C", "Si", "Si", "Si", "Si", "Si", "Si", "Si", "C", "C", "C", "C", "C", "C", "C", "Si", "Si", "Si", "Si", "Si", "Si", "Si", "Pt", "Pt", "Pt", "Pt", "Pt", "Ga", "Ga", "Ga", "Ga", "Pt", "Pt", "Pt", "Pt", "Ga", "Ga", "Ga", "Ga", "Ga", "Ga", "Ga", "Ga", "Pt", "Pt", "Pt", "Pt", "Ga", "Ga", "Ga", "Ga", "Pt", "Pt", "Pt", "Pt", "Ga", "Ga", "Ga", "Ga"], "cartesian_positions_angstrom": [[-5.043, 2.331, -15.488], [-1.978, 5.044, -15.41], [-1.066, 1.06, -15.421], [1.928, 3.796, -15.398], [1.248, 1.55, -14.492], [-2.667, 2.804, -14.414], [0.269, 5.485, -14.392], [4.315, 4.217, -14.284], [2.624, 5.924, -13.473], [-0.45, 2.958, -13.26], [-4.084, 4.689, -13.1], [-1.298, 7.496, -12.956], [-5.022, 2.469, -12.819], [1.82, 3.671, -12.602], [-1.684, 4.993, -12.376], [-1.576, 0.978, -11.85], [2.723, 5.138, -10.792], [-1.637, 3.045, -10.716], [-4.77, 2.679, -10.5], [1.469, 2.761, -10.421], [-0.215, 5.393, -10.408], [-3.073, 5.37, -10.358], [-0.325, 0.22, -9.984], [1.424, 6.204, -9.882], [-3.193, 3.563, -9.795], [-6.265, 3.635, -9.776], [3.06, 3.594, -9.756], [-0.103, 3.598, -9.752], [-1.642, 6.337, -9.639], [1.528, 6.202, -7.955], [-3.088, 3.541, -7.91], [-0.035, 3.556, -7.873], [-6.149, 3.588, -7.875], [-1.45, 0.844, -7.886], [3.078, 3.574, -7.868], [-1.554, 6.227, -7.792], [-3.055, 1.746, -7.342], [1.522, 4.445, -7.278], [0.017, 7.12, -7.263], [-4.606, 4.449, -7.26], [-1.56, 4.434, -7.244], [0.017, 1.8, -7.213], [4.601, 4.436, -7.186], [0.003, 1.784, -5.336], [1.532, 4.445, -5.367], [-4.613, 4.442, -5.359], [4.607, 4.444, -5.322], [-3.07, 1.767, -5.391], [-1.546, 4.436, -5.35], [0.012, 7.11, -5.359], [-6.149, 3.553, -4.718], [3.066, 3.552, -4.717], [-3.08, 3.541, -4.733], [-1.532, 6.217, -4.72], [-1.54, 0.896, -4.717], [-0.002, 3.56, -4.717], [1.546, 6.218, -4.734], [-6.152, 3.552, -2.832], [3.076, 3.552, -2.832], [-3.076, 3.552, -2.832], [-1.538, 6.215, -2.832], [-1.538, 0.888, -2.832], [0.0, 3.552, -2.832], [1.538, 6.215, -2.832], [-4.614, 2.664, -2.209], [-3.076, 5.327, -2.209], [-1.538, 2.664, -2.209], [0.0, 5.327, -2.209], [0.0, 0.0, -2.209], [1.538, 2.664, -2.209], [3.076, 5.327, -2.209], [-4.614, 2.664, -0.315], [-3.076, 5.327, -0.315], [-1.538, 2.664, -0.315], [0.0, 5.327, -0.315], [0.0, 0.0, -0.315], [1.538, 2.664, -0.315], [3.076, 5.327, -0.315], [-6.152, 3.552, 0.315], [3.076, 3.552, 0.315], [-3.076, 3.552, 0.315], [-1.538, 6.215, 0.315], [-1.538, 0.888, 0.315], [0.0, 3.552, 0.315], [1.538, 6.215, 0.315], [-6.152, 3.552, 2.203], [3.076, 3.552, 2.203], [-3.076, 3.552, 2.203], [-1.538, 6.215, 2.203], [-1.538, 0.888, 2.203], [0.0, 3.552, 2.203], [1.538, 6.215, 2.203], [0.0, 1.776, 2.826], [1.538, 4.44, 2.826], [-4.614, 4.44, 2.826], [4.614, 4.44, 2.826], [-3.076, 1.776, 2.826], [-1.538, 4.44, 2.826], [0.0, 7.103, 2.826], [-0.002, 1.776, 4.72], [1.538, 4.437, 4.72], [-4.613, 4.438, 4.72], [4.614, 4.439, 4.718], [-3.077, 1.775, 4.72], [-1.536, 4.44, 4.72], [0.0, 7.104, 4.72], [-6.154, 3.553, 5.355], [3.077, 3.549, 5.354], [-3.072, 3.552, 5.355], [-1.538, 6.216, 5.354], [-1.54, 0.887, 5.354], [-0.0, 3.551, 5.362], [1.537, 6.211, 5.355], [-1.54, 6.217, 7.235], [-1.542, 0.881, 7.234], [3.08, 3.548, 7.235], [-6.156, 3.554, 7.237], [-3.07, 3.55, 7.237], [1.535, 6.207, 7.238], [-0.0, 3.549, 7.247], [-4.614, 2.661, 7.842], [3.077, 5.317, 7.872], [-0.008, 0.0, 7.873], [-3.07, 5.33, 7.873], [1.545, 2.669, 7.88], [-0.012, 5.327, 7.881], [-1.535, 2.65, 7.88], [-4.613, 2.66, 9.714], [3.078, 5.308, 9.762], [-0.014, 0.003, 9.762], [-3.062, 5.334, 9.762], [1.563, 2.666, 9.772], [-1.545, 2.636, 9.771], [-0.016, 5.342, 9.772], [1.528, 6.218, 10.346], [-3.077, 3.535, 10.346], [-6.14, 3.553, 10.345], [-0.0, 3.547, 10.383], [3.096, 3.546, 10.448], [-1.544, 6.23, 10.452], [-1.55, 0.867, 10.451], [-3.197, 3.783, 12.194], [1.798, 6.204, 12.196], [-6.291, 3.33, 12.197], [-0.003, 3.549, 12.221], [3.37, 3.18, 12.337], [-1.362, 6.654, 12.34], [-2.008, 0.816, 12.34], [0.155, 5.368, 13.615], [-1.658, 2.773, 13.616], [1.498, 2.508, 13.615], [-4.612, 2.664, 13.737], [4.614, 4.436, 13.921], [2.984, 6.303, 15.196], [-3.88, 4.759, 15.194], [-0.646, 7.58, 15.195], [0.0, 3.546, 15.567], [-1.594, 5.373, 16.055], [-0.787, 1.252, 16.067], [2.378, 4.015, 16.064], [-4.617, 2.664, 16.465], [0.755, 5.737, 17.226], [-2.27, 3.107, 17.227], [1.514, 1.805, 17.232], [4.616, 4.431, 17.226], [-4.617, 2.676, 18.893], [-0.776, 1.322, 18.681], [-1.534, 5.323, 18.67], [2.309, 3.994, 18.678], [0.751, 5.712, 19.793], [4.615, 4.421, 19.761], [-2.244, 3.124, 19.794], [1.481, 1.828, 19.804], [-0.782, 7.528, 20.75], [3.093, 6.2, 20.71], [-3.869, 4.882, 20.744], [-0.003, 3.566, 20.933], [-4.607, 2.623, 21.726], [-0.771, 1.302, 21.774], [-1.602, 5.336, 21.793], [2.342, 4.026, 21.821], [0.714, 5.756, 22.834], [4.627, 4.463, 22.91], [-2.314, 3.076, 22.828], [1.571, 1.775, 22.771]]}, "structure_relaxed_in_r2scan": {"lattice_angstrom": [[6.152, 5.327, 0.0], [-7.689, 2.664, 0.0], [0.333, 0.301, 39.785]], "species": ["Ga", "Ga", "Ga", "Ga", "Pt", "Pt", "Pt", "Pt", "Ga", "Ga", "Ga", "Ga", "Pt", "Pt", "Pt", "Pt", "Si", "Si", "Si", "Si", "Si", "Si", "Si", "C", "C", "C", "C", "C", "C", "Si", "Si", "Si", "Si", "Si", "Si", "Si", "C", "C", "C", "C", "C", "C", "C", "Si", "Si", "Si", "Si", "Si", "Si", "Si", "C", "C", "C", "C", "C", "C", "C", "Si", "Si", "Si", "Si", "Si", "Si", "Si", "C", "C", "C", "C", "C", "C", "C", "Si", "Si", "Si", "Si", "Si", "Si", "Si", "C", "C", "C", "C", "C", "C", "C", "Si", "Si", "Si", "Si", "Si", "Si", "Si", "C", "C", "C", "C", "C", "C", "C", "Si", "Si", "Si", "Si", "Si", "Si", "Si", "C", "C", "C", "C", "C", "C", "C", "Si", "Si", "Si", "Si", "Si", "Si", "Si", "C", "C", "C", "C", "C", "C", "C", "Si", "Si", "Si", "Si", "Si", "Si", "Si", "C", "C", "C", "C", "C", "C", "C", "Si", "Si", "Si", "Si", "Si", "Si", "Si", "Pt", "Pt", "Pt", "Pt", "Pt", "Ga", "Ga", "Ga", "Ga", "Pt", "Pt", "Pt", "Pt", "Ga", "Ga", "Ga", "Ga", "Ga", "Ga", "Ga", "Ga", "Pt", "Pt", "Pt", "Pt", "Ga", "Ga", "Ga", "Ga", "Pt", "Pt", "Pt", "Pt", "Ga", "Ga", "Ga", "Ga"], "cartesian_positions_angstrom": [[-5.03, 2.322, -15.496], [-1.948, 5.013, -15.409], [-1.061, 1.032, -15.433], [1.952, 3.766, -15.38], [1.248, 1.53, -14.489], [-2.655, 2.765, -14.446], [0.285, 5.469, -14.394], [4.354, 4.193, -14.286], [2.648, 5.89, -13.535], [-0.432, 2.994, -13.311], [-4.087, 4.689, -13.091], [-1.236, 7.484, -12.963], [-4.957, 2.448, -12.807], [1.82, 3.686, -12.6], [-1.682, 4.996, -12.365], [-1.593, 0.997, -11.897], [2.707, 5.141, -10.802], [-1.635, 3.071, -10.738], [-4.786, 2.69, -10.492], [1.452, 2.785, -10.413], [-0.238, 5.401, -10.397], [-3.087, 5.37, -10.351], [-0.338, 0.23, -10.011], [1.412, 6.208, -9.881], [-3.198, 3.556, -9.794], [-6.282, 3.651, -9.781], [3.054, 3.603, -9.75], [-0.119, 3.605, -9.737], [-1.662, 6.356, -9.632], [1.519, 6.198, -7.952], [-3.093, 3.534, -7.911], [-0.043, 3.554, -7.867], [-6.157, 3.597, -7.876], [-1.454, 0.843, -7.88], [3.08, 3.576, -7.864], [-1.563, 6.233, -7.789], [-3.061, 1.743, -7.333], [1.516, 4.441, -7.269], [0.011, 7.124, -7.26], [-4.609, 4.448, -7.256], [-1.566, 4.438, -7.237], [0.011, 1.8, -7.2], [4.597, 4.437, -7.171], [0.002, 1.784, -5.334], [1.53, 4.443, -5.365], [-4.614, 4.441, -5.359], [4.605, 4.442, -5.317], [-3.071, 1.764, -5.388], [-1.55, 4.436, -5.349], [0.009, 7.111, -5.36], [-6.15, 3.554, -4.714], [3.065, 3.55, -4.711], [-3.081, 3.542, -4.729], [-1.534, 6.217, -4.715], [-1.54, 0.894, -4.711], [-0.004, 3.56, -4.713], [1.542, 6.216, -4.731], [-6.152, 3.552, -2.832], [3.076, 3.552, -2.832], [-3.076, 3.552, -2.832], [-1.538, 6.215, -2.832], [-1.538, 0.888, -2.832], [0.0, 3.552, -2.832], [1.538, 6.215, -2.832], [-4.614, 2.664, -2.209], [-3.076, 5.327, -2.209], [-1.538, 2.664, -2.209], [0.0, 5.327, -2.209], [0.0, 0.0, -2.209], [1.538, 2.664, -2.209], [3.076, 5.327, -2.209], [-4.614, 2.664, -0.315], [-3.076, 5.327, -0.315], [-1.538, 2.664, -0.315], [0.0, 5.327, -0.315], [0.0, 0.0, -0.315], [1.538, 2.664, -0.315], [3.076, 5.327, -0.315], [-6.152, 3.552, 0.315], [3.076, 3.552, 0.315], [-3.076, 3.552, 0.315], [-1.538, 6.215, 0.315], [-1.538, 0.888, 0.315], [0.0, 3.552, 0.315], [1.538, 6.215, 0.315], [-6.152, 3.552, 2.203], [3.076, 3.552, 2.203], [-3.076, 3.552, 2.203], [-1.538, 6.215, 2.203], [-1.538, 0.888, 2.203], [0.0, 3.552, 2.203], [1.538, 6.215, 2.203], [0.0, 1.776, 2.826], [1.538, 4.44, 2.826], [-4.614, 4.44, 2.826], [4.614, 4.44, 2.826], [-3.076, 1.776, 2.826], [-1.538, 4.44, 2.826], [0.0, 7.103, 2.826], [-0.0, 1.776, 4.719], [1.539, 4.437, 4.719], [-4.612, 4.438, 4.72], [4.615, 4.439, 4.718], [-3.075, 1.775, 4.72], [-1.535, 4.44, 4.719], [0.001, 7.104, 4.72], [-6.153, 3.554, 5.353], [3.078, 3.549, 5.351], [-3.07, 3.552, 5.353], [-1.536, 6.216, 5.351], [-1.538, 0.887, 5.351], [0.002, 3.551, 5.358], [1.538, 6.21, 5.353], [-1.537, 6.218, 7.237], [-1.537, 0.883, 7.236], [3.083, 3.55, 7.237], [-6.151, 3.557, 7.24], [-3.065, 3.55, 7.239], [1.536, 6.208, 7.24], [0.003, 3.551, 7.25], [-4.61, 2.662, 7.833], [3.08, 5.318, 7.864], [-0.004, 0.001, 7.866], [-3.066, 5.332, 7.865], [1.549, 2.673, 7.878], [-0.01, 5.328, 7.878], [-1.529, 2.65, 7.876], [-4.609, 2.662, 9.708], [3.08, 5.313, 9.758], [-0.006, 0.006, 9.761], [-3.058, 5.333, 9.76], [1.565, 2.671, 9.78], [-1.537, 2.64, 9.776], [-0.015, 5.34, 9.779], [1.531, 6.224, 10.329], [-3.074, 3.535, 10.329], [-6.131, 3.555, 10.331], [0.004, 3.549, 10.401], [3.105, 3.549, 10.443], [-1.541, 6.236, 10.446], [-1.548, 0.87, 10.442], [-3.192, 3.761, 12.18], [1.783, 6.212, 12.181], [-6.266, 3.345, 12.184], [-0.001, 3.54, 12.256], [3.404, 3.18, 12.329], [-1.352, 6.671, 12.334], [-2.021, 0.799, 12.325], [0.143, 5.397, 13.605], [-1.68, 2.724, 13.608], [1.558, 2.517, 13.597], [-4.604, 2.661, 13.725], [4.631, 4.447, 13.914], [2.992, 6.303, 15.2], [-3.89, 4.762, 15.201], [-0.665, 7.561, 15.198], [-0.017, 3.544, 15.507], [-1.602, 5.357, 16.053], [-0.785, 1.254, 16.091], [2.36, 4.024, 16.033], [-4.637, 2.666, 16.448], [0.766, 5.73, 17.224], [-2.268, 3.106, 17.233], [1.523, 1.821, 17.244], [4.619, 4.428, 17.209], [-4.621, 2.679, 18.888], [-0.79, 1.331, 18.702], [-1.546, 5.314, 18.681], [2.317, 3.992, 18.673], [0.751, 5.704, 19.782], [4.617, 4.425, 19.743], [-2.256, 3.123, 19.815], [1.477, 1.833, 19.807], [-0.789, 7.528, 20.77], [3.072, 6.183, 20.764], [-3.886, 4.901, 20.776], [-0.014, 3.562, 20.929], [-4.623, 2.639, 21.736], [-0.793, 1.291, 21.799], [-1.616, 5.329, 21.821], [2.307, 4.024, 21.892], [0.698, 5.78, 22.855], [4.628, 4.454, 22.934], [-2.316, 3.077, 22.828], [1.554, 1.767, 22.794]]}}, {"contact_face": "(10-10)", "contact_strains_percent": [1.7, -3.4], "area_angstrom2": 65.5, "formula": "C72Ga31Pt25Si80", "electron_barrier_eV": 1.44, "hole_barrier_eV": 1.7, "interface_energy_J_per_m2": 1.64, "rough_electron_barrier_at_the_opposite_face_eV": 1.68, "k_mesh": [6, 2, 1], "largest_force_eV_per_angstrom": 0.039, "relaxation_settled": true, "thickest_mixed_layer_angstrom": 0.0, "contact_atoms": 56, "contact_atoms_over_3.6_angstrom_from_the_semiconductors": 36, "structure_from_the_learned_potential": {"lattice_angstrom": [[4.614, 2.664, 0.0], [-6.152, 10.655, 0.0], [0.677, -3.05, 38.971]], "species": ["Ga", "Ga", "Ga", "Pt", "Pt", "Ga", "Ga", "Ga", "Pt", "Pt", "Pt", "Ga", "Ga", "Ga", "Pt", "Si", "Si", "Si", "Si", "Si", "Si", "Si", "Si", "C", "C", "C", "C", "C", "C", "C", "C", "Si", "Si", "Si", "Si", "Si", "Si", "Si", "Si", "C", "C", "C", "C", "C", "C", "C", "C", "Si", "Si", "Si", "Si", "Si", "Si", "Si", "Si", "C", "C", "C", "C", "C", "C", "C", "C", "Si", "Si", "Si", "Si", "Si", "Si", "Si", "Si", "C", "C", "C", "C", "C", "C", "C", "C", "Si", "Si", "Si", "Si", "Si", "Si", "Si", "Si", "C", "C", "C", "C", "C", "C", "C", "C", "Si", "Si", "Si", "Si", "Si", "Si", "Si", "Si", "C", "C", "C", "C", "C", "C", "C", "C", "Si", "Si", "Si", "Si", "Si", "Si", "Si", "Si", "C", "C", "C", "C", "C", "C", "C", "C", "Si", "Si", "Si", "Si", "Si", "Si", "Si", "Si", "C", "C", "C", "C", "C", "C", "C", "C", "Si", "Si", "Si", "Si", "Si", "Si", "Si", "Si", "C", "C", "C", "C", "C", "C", "C", "C", "Si", "Si", "Si", "Si", "Si", "Si", "Si", "Si", "Pt", "Pt", "Pt", "Pt", "Ga", "Ga", "Pt", "Ga", "Pt", "Pt", "Ga", "Ga", "Ga", "Ga", "Ga", "Ga", "Ga", "Pt", "Pt", "Pt", "Pt", "Pt", "Pt", "Ga", "Ga", "Ga", "Ga", "Ga", "Ga", "Ga", "Ga", "Ga", "Pt", "Pt", "Pt", "Pt", "Pt", "Pt", "Ga", "Ga", "Ga"], "cartesian_positions_angstrom": [[-3.313, 8.32, -15.07], [0.937, 0.968, -15.072], [-1.483, 4.483, -15.16], [-1.587, 6.726, -14.047], [0.408, 3.26, -14.053], [0.659, 8.002, -13.881], [2.638, 4.566, -13.887], [-1.415, 11.612, -13.68], [-3.473, 10.43, -12.954], [-4.112, 7.644, -12.798], [-0.057, 0.608, -12.806], [0.23, 5.465, -12.706], [-1.573, 8.811, -12.59], [2.221, 2.23, -12.593], [-2.114, 4.108, -12.533], [-3.129, 10.63, -10.51], [-4.581, 7.959, -10.471], [-0.012, 0.049, -10.473], [-3.012, 5.247, -10.432], [-1.57, 2.763, -10.432], [-1.535, 8.006, -10.34], [1.55, 2.661, -10.336], [0.015, 5.338, -10.321], [-1.552, 11.537, -9.901], [0.051, 8.851, -9.784], [3.074, 3.614, -9.785], [0.003, 3.554, -9.753], [-1.541, 6.218, -9.757], [-4.617, 11.53, -9.753], [-3.09, 8.888, -9.756], [1.529, 6.208, -9.648], [-1.544, 11.542, -7.954], [0.016, 8.875, -7.886], [3.078, 3.571, -7.886], [-4.615, 11.536, -7.881], [-3.086, 8.884, -7.881], [0.0, 3.55, -7.857], [-1.54, 6.222, -7.858], [1.536, 6.217, -7.806], [-3.069, 12.434, -7.286], [-1.535, 9.773, -7.287], [-4.631, 9.76, -7.268], [-3.076, 7.108, -7.247], [0.003, 1.777, -7.246], [-1.532, 4.447, -7.229], [1.538, 4.434, -7.23], [-0.007, 7.112, -7.228], [-3.07, 12.431, -5.373], [0.002, 1.774, -5.353], [-1.538, 9.775, -5.374], [-4.619, 9.766, -5.367], [-0.004, 7.11, -5.342], [-3.077, 7.108, -5.352], [1.539, 4.434, -5.344], [-1.532, 4.444, -5.339], [-1.539, 11.544, -4.728], [1.542, 0.888, -4.73], [-0.004, 8.886, -4.722], [-3.075, 8.884, -4.73], [1.538, 6.216, -4.717], [-1.54, 6.219, -4.714], [3.078, 3.549, -4.722], [0.001, 3.548, -4.714], [-1.538, 11.543, -2.832], [1.538, 0.888, -2.832], [0.0, 8.879, -2.832], [-3.076, 8.879, -2.832], [1.538, 6.215, -2.832], [-1.538, 6.215, -2.832], [3.076, 3.552, -2.832], [0.0, 3.552, -2.832], [0.0, 10.655, -2.209], [-3.076, 10.655, -2.209], [-3.076, 5.327, -2.209], [-1.538, 7.991, -2.209], [-1.538, 2.664, -2.209], [0.0, 5.327, -2.209], [0.0, 0.0, -2.209], [1.538, 2.664, -2.209], [0.0, 10.655, -0.315], [-3.076, 10.655, -0.315], [-3.076, 5.327, -0.315], [-1.538, 7.991, -0.315], [-1.538, 2.664, -0.315], [0.0, 5.327, -0.315], [0.0, 0.0, -0.315], [1.538, 2.664, -0.315], [-1.538, 11.543, 0.315], [1.538, 0.888, 0.315], [0.0, 8.879, 0.315], [-3.076, 8.879, 0.315], [1.538, 6.215, 0.315], [-1.538, 6.215, 0.315], [3.076, 3.552, 0.315], [0.0, 3.552, 0.315], [-1.538, 11.543, 2.203], [1.538, 0.888, 2.203], [0.0, 8.879, 2.203], [-3.076, 8.879, 2.203], [1.538, 6.215, 2.203], [-1.538, 6.215, 2.203], [3.076, 3.552, 2.203], [0.0, 3.552, 2.203], [-3.076, 12.431, 2.826], [0.0, 1.776, 2.826], [-1.538, 9.767, 2.826], [-4.614, 9.767, 2.826], [0.0, 7.103, 2.826], [-3.076, 7.103, 2.826], [1.538, 4.44, 2.826], [-1.538, 4.44, 2.826], [-3.074, 12.436, 4.718], [-0.001, 1.779, 4.718], [-1.536, 9.762, 4.721], [-4.613, 9.764, 4.717], [-0.0, 7.099, 4.727], [-3.072, 7.1, 4.722], [1.535, 4.441, 4.724], [-1.541, 4.439, 4.725], [-1.538, 11.539, 5.346], [1.539, 0.888, 5.337], [0.005, 8.876, 5.355], [-3.076, 8.875, 5.353], [1.538, 6.214, 5.367], [-1.539, 6.21, 5.367], [3.075, 3.56, 5.356], [-0.005, 3.552, 5.358], [-4.615, 11.539, 7.214], [-1.538, 11.536, 7.23], [0.006, 8.875, 7.245], [-3.075, 8.869, 7.241], [-0.006, 3.551, 7.247], [3.074, 3.563, 7.245], [1.54, 6.216, 7.263], [-1.539, 6.209, 7.263], [-6.148, 10.652, 7.838], [1.536, 2.655, 7.842], [-3.084, 10.65, 7.842], [-1.524, 7.993, 7.867], [0.006, 5.322, 7.877], [-0.006, 10.648, 7.876], [1.53, 7.986, 7.908], [-1.539, 2.674, 7.914], [4.612, 2.66, 9.717], [1.539, 2.654, 9.72], [-3.088, 10.639, 9.726], [-1.514, 7.992, 9.759], [0.009, 5.319, 9.77], [-0.011, 10.647, 9.78], [1.531, 7.982, 9.83], [-1.544, 2.681, 9.846], [3.085, 3.535, 10.326], [-3.064, 8.874, 10.333], [-1.573, 11.546, 10.353], [-1.532, 6.205, 10.36], [1.525, 0.878, 10.37], [0.031, 3.548, 10.416], [0.007, 8.888, 10.487], [1.512, 6.207, 10.5], [-2.958, 8.507, 12.163], [2.972, 3.316, 12.187], [-1.923, 11.748, 12.194], [-1.405, 6.505, 12.212], [0.542, 3.653, 12.257], [-4.488, 11.603, 12.251], [1.025, 6.145, 12.423], [0.18, 9.121, 12.445], [-4.639, 9.594, 13.483], [-1.778, 9.883, 13.647], [-0.111, 1.819, 13.639], [-2.69, 5.285, 13.732], [1.859, 2.905, 14.836], [-0.498, 4.505, 14.808], [1.915, 5.372, 15.031], [-2.159, 7.581, 15.133], [-2.068, 12.658, 15.359], [-0.042, 8.955, 15.485], [-3.651, 10.774, 15.447], [-0.522, 1.672, 16.251], [-0.359, 11.169, 16.418], [1.71, 7.518, 16.39], [1.195, 4.909, 17.476], [-0.923, 8.488, 17.753], [-2.866, 12.128, 17.753], [-1.007, 3.703, 17.655], [-3.041, 7.23, 17.667], [-4.989, 10.797, 17.679], [1.047, 7.209, 18.893], [-0.99, 10.794, 18.973], [3.13, 3.747, 18.864], [-1.126, 5.962, 18.922], [-3.157, 9.503, 18.979], [0.95, 2.468, 18.884], [-3.766, 6.792, 20.146], [-5.779, 10.401, 20.121], [-1.713, 3.309, 20.123], [0.177, 6.751, 21.342], [-1.862, 10.272, 21.395], [2.279, 3.222, 21.279], [-1.989, 5.511, 21.43], [-4.016, 9.002, 21.431], [0.116, 1.973, 21.325], [0.015, 8.997, 22.644], [-1.988, 12.59, 22.532], [2.111, 5.496, 22.54], [-2.124, 7.76, 22.831], [-4.152, 11.364, 22.614], [-0.023, 4.228, 22.621]]}, "structure_relaxed_in_r2scan": {"lattice_angstrom": [[4.614, 2.664, 0.0], [-6.152, 10.655, 0.0], [0.642, -3.05, 38.879]], "species": ["Ga", "Ga", "Ga", "Pt", "Pt", "Ga", "Ga", "Ga", "Pt", "Pt", "Pt", "Ga", "Ga", "Ga", "Pt", "Si", "Si", "Si", "Si", "Si", "Si", "Si", "Si", "C", "C", "C", "C", "C", "C", "C", "C", "Si", "Si", "Si", "Si", "Si", "Si", "Si", "Si", "C", "C", "C", "C", "C", "C", "C", "C", "Si", "Si", "Si", "Si", "Si", "Si", "Si", "Si", "C", "C", "C", "C", "C", "C", "C", "C", "Si", "Si", "Si", "Si", "Si", "Si", "Si", "Si", "C", "C", "C", "C", "C", "C", "C", "C", "Si", "Si", "Si", "Si", "Si", "Si", "Si", "Si", "C", "C", "C", "C", "C", "C", "C", "C", "Si", "Si", "Si", "Si", "Si", "Si", "Si", "Si", "C", "C", "C", "C", "C", "C", "C", "C", "Si", "Si", "Si", "Si", "Si", "Si", "Si", "Si", "C", "C", "C", "C", "C", "C", "C", "C", "Si", "Si", "Si", "Si", "Si", "Si", "Si", "Si", "C", "C", "C", "C", "C", "C", "C", "C", "Si", "Si", "Si", "Si", "Si", "Si", "Si", "Si", "C", "C", "C", "C", "C", "C", "C", "C", "Si", "Si", "Si", "Si", "Si", "Si", "Si", "Si", "Pt", "Pt", "Pt", "Pt", "Ga", "Ga", "Pt", "Ga", "Pt", "Pt", "Ga", "Ga", "Ga", "Ga", "Ga", "Ga", "Ga", "Pt", "Pt", "Pt", "Pt", "Pt", "Pt", "Ga", "Ga", "Ga", "Ga", "Ga", "Ga", "Ga", "Ga", "Ga", "Pt", "Pt", "Pt", "Pt", "Pt", "Pt", "Ga", "Ga", "Ga"], "cartesian_positions_angstrom": [[-3.18, 8.475, -14.975], [1.125, 1.011, -14.99], [-1.405, 4.513, -15.154], [-1.65, 6.707, -13.978], [0.373, 3.21, -13.986], [0.628, 7.949, -13.837], [2.594, 4.562, -13.845], [-1.386, 11.628, -13.698], [-3.483, 10.418, -13.017], [-4.115, 7.599, -12.774], [-0.085, 0.624, -12.778], [0.208, 5.447, -12.718], [-1.584, 8.82, -12.58], [2.233, 2.209, -12.582], [-2.106, 4.114, -12.537], [-3.147, 10.616, -10.52], [-4.598, 7.95, -10.463], [-0.028, 0.037, -10.465], [-3.01, 5.245, -10.416], [-1.579, 2.766, -10.417], [-1.543, 8.002, -10.333], [1.545, 2.658, -10.335], [0.016, 5.338, -10.323], [-1.566, 11.529, -9.912], [0.045, 8.846, -9.779], [3.069, 3.611, -9.78], [0.0, 3.551, -9.756], [-1.539, 6.218, -9.756], [-4.631, 11.521, -9.758], [-3.107, 8.878, -9.758], [1.521, 6.208, -9.642], [-1.549, 11.538, -7.951], [0.018, 8.868, -7.88], [3.075, 3.575, -7.881], [-4.621, 11.53, -7.881], [-3.092, 8.882, -7.881], [0.001, 3.548, -7.858], [-1.542, 6.22, -7.857], [1.532, 6.213, -7.803], [-3.074, 12.432, -7.286], [-1.537, 9.77, -7.286], [-4.633, 9.757, -7.263], [-3.078, 7.108, -7.241], [0.002, 1.774, -7.241], [-1.533, 4.444, -7.225], [1.537, 4.432, -7.22], [-0.008, 7.108, -7.22], [-3.073, 12.429, -5.373], [0.002, 1.773, -5.351], [-1.539, 9.772, -5.372], [-4.623, 9.762, -5.366], [-0.005, 7.108, -5.339], [-3.078, 7.107, -5.351], [1.539, 4.433, -5.338], [-1.533, 4.443, -5.339], [-1.542, 11.541, -4.727], [1.541, 0.885, -4.729], [-0.004, 8.885, -4.72], [-3.077, 8.884, -4.729], [1.538, 6.216, -4.715], [-1.541, 6.218, -4.712], [3.079, 3.546, -4.72], [0.0, 3.548, -4.712], [-1.538, 11.543, -2.832], [1.538, 0.888, -2.832], [0.0, 8.879, -2.832], [-3.076, 8.879, -2.832], [1.538, 6.215, -2.832], [-1.538, 6.215, -2.832], [3.076, 3.552, -2.832], [0.0, 3.552, -2.832], [0.0, 10.655, -2.209], [-3.076, 10.655, -2.209], [-3.076, 5.327, -2.209], [-1.538, 7.991, -2.209], [-1.538, 2.664, -2.209], [0.0, 5.327, -2.209], [0.0, 0.0, -2.209], [1.538, 2.664, -2.209], [0.0, 10.655, -0.315], [-3.076, 10.655, -0.315], [-3.076, 5.327, -0.315], [-1.538, 7.991, -0.315], [-1.538, 2.664, -0.315], [0.0, 5.327, -0.315], [0.0, 0.0, -0.315], [1.538, 2.664, -0.315], [-1.538, 11.543, 0.315], [1.538, 0.888, 0.315], [0.0, 8.879, 0.315], [-3.076, 8.879, 0.315], [1.538, 6.215, 0.315], [-1.538, 6.215, 0.315], [3.076, 3.552, 0.315], [0.0, 3.552, 0.315], [-1.538, 11.543, 2.203], [1.538, 0.888, 2.203], [0.0, 8.879, 2.203], [-3.076, 8.879, 2.203], [1.538, 6.215, 2.203], [-1.538, 6.215, 2.203], [3.076, 3.552, 2.203], [0.0, 3.552, 2.203], [-3.076, 12.431, 2.826], [0.0, 1.776, 2.826], [-1.538, 9.767, 2.826], [-4.614, 9.767, 2.826], [0.0, 7.103, 2.826], [-3.076, 7.103, 2.826], [1.538, 4.44, 2.826], [-1.538, 4.44, 2.826], [-3.072, 12.431, 4.718], [0.001, 1.777, 4.717], [-1.535, 9.762, 4.721], [-4.61, 9.762, 4.716], [0.001, 7.1, 4.726], [-3.073, 7.1, 4.722], [1.538, 4.441, 4.723], [-1.538, 4.44, 4.722], [-1.534, 11.538, 5.349], [1.541, 0.885, 5.336], [0.006, 8.877, 5.356], [-3.074, 8.874, 5.356], [1.541, 6.216, 5.361], [-1.538, 6.212, 5.363], [3.078, 3.555, 5.353], [-0.002, 3.55, 5.353], [-4.609, 11.535, 7.212], [-1.533, 11.533, 7.233], [0.012, 8.873, 7.246], [-3.072, 8.871, 7.245], [-0.004, 3.547, 7.243], [3.079, 3.559, 7.241], [1.545, 6.216, 7.255], [-1.534, 6.207, 7.258], [-6.141, 10.651, 7.835], [1.54, 2.649, 7.832], [-3.079, 10.652, 7.852], [-1.52, 7.992, 7.861], [0.012, 5.321, 7.868], [-0.0, 10.646, 7.879], [1.538, 7.984, 7.902], [-1.538, 2.669, 7.904], [4.619, 2.658, 9.713], [1.541, 2.648, 9.706], [-3.08, 10.639, 9.741], [-1.507, 7.988, 9.748], [0.02, 5.318, 9.759], [-0.0, 10.649, 9.785], [1.544, 7.98, 9.824], [-1.54, 2.672, 9.834], [3.085, 3.524, 10.318], [-3.052, 8.87, 10.348], [-1.564, 11.55, 10.362], [-1.52, 6.205, 10.355], [1.527, 0.877, 10.386], [0.038, 3.542, 10.39], [0.02, 8.889, 10.479], [1.523, 6.203, 10.496], [-2.924, 8.5, 12.174], [2.964, 3.308, 12.174], [-1.899, 11.75, 12.205], [-1.399, 6.478, 12.214], [0.507, 3.652, 12.226], [-4.578, 11.575, 12.283], [1.04, 6.121, 12.432], [0.173, 9.033, 12.439], [-4.618, 9.547, 13.534], [-1.762, 9.893, 13.635], [-0.18, 1.875, 13.635], [-2.648, 5.285, 13.752], [1.841, 2.989, 14.801], [-0.523, 4.523, 15.009], [1.83, 5.441, 15.039], [-2.148, 7.531, 15.152], [-2.098, 12.729, 15.338], [-0.062, 8.909, 15.456], [-3.645, 10.828, 15.442], [-0.566, 1.714, 16.274], [-0.342, 11.184, 16.278], [1.657, 7.519, 16.455], [1.213, 4.925, 17.535], [-0.902, 8.494, 17.76], [-2.881, 12.154, 17.733], [-1.003, 3.75, 17.668], [-3.053, 7.271, 17.603], [-4.999, 10.791, 17.63], [1.04, 7.231, 18.924], [-0.988, 10.821, 18.876], [3.14, 3.749, 18.887], [-1.164, 6.001, 18.92], [-3.171, 9.524, 18.932], [0.942, 2.448, 18.87], [-3.796, 6.815, 20.126], [-5.808, 10.384, 20.118], [-1.74, 3.301, 20.141], [0.187, 6.767, 21.351], [-1.827, 10.305, 21.32], [2.283, 3.227, 21.3], [-2.004, 5.518, 21.406], [-4.008, 9.038, 21.388], [0.108, 1.976, 21.308], [0.031, 9.035, 22.687], [-2.008, 12.544, 22.537], [2.048, 5.496, 22.562], [-2.106, 7.801, 22.673], [-4.182, 11.34, 22.581], [-0.082, 4.219, 22.587]]}}], "notes_on_the_results": {"notes": ["the search could add or remove atoms at the chemical potentials given, as if from a reservoir, and the interface energy includes what that gained; had the two crystals been their only source, with pure elements left over, the same cells would give 2.38 J/m², or less if those elements reacted in turn"]}, "run_times": ["structure search with the learned potential PET-MAD, 2 runs (185 to 208 atoms): 1,028 to 1,069 s each on 16 vCPUs (AMD EPYC).", "r²SCAN relaxation in our DFT code, 2 runs (185 to 208 atoms): 242 to 364 s each on 16 vCPUs (AMD EPYC, Intel Xeon).", "r²SCAN single point in our DFT code (185 atoms): 1,077 s on 16 vCPUs (AMD EPYC).", "r²SCAN single point in our DFT code (208 atoms): 159 s on 16 vCPUs (AMD EPYC)."]}